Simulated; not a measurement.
{"material": "CaCu", "space_group": "P2_1/m (11)", "method": "Plane-wave PAW DFT in our DFT code, on a perfect, fully ordered crystal, which may really be disordered, or stable only at another pressure or temperature. The main method, r²SCAN, relaxed it at 0 K within its space group, and searched its primitive cell for a lower electronic or magnetic state. Its Fermi surface is in r²SCAN, PBEsol, LAK (the meta-GGA of Lebeda, Aschebrock and Kümmel) and HSE06, all from that structure and any moments, with no further search. Spin–orbit coupling is left out unless it's named. The interpolated bands were cut into sheets at a row of energies, for a thermal mean at 295 K, and Chambers's formula was summed over the electrons' semiclassical orbits on them, without magnetic breakdown. Except in any section on phonons, the scattering isn't calculated. Every state is assumed to have either the same mean free path λ or the same relaxation time, whose size then cancels from the weak-field Hall coefficient. In r²SCAN, PBEsol, LAK and HSE06 the sheets are the program's coarser ones, since the run with the usual ones failed. The Hall tensors for assumed scattering in r²SCAN, PBEsol, LAK and HSE06, at 295 K, and any bands' parts of them, come instead from further runs, in which our own code summed the weak-field limit of Chambers's formula over the sheets' triangles, with no orbits. Those sheets were cut at the usual accuracy, though in PBEsol, LAK and HSE06 without the program's optional refinement.", "definitions": "The Hall tensor R is that of E = (R B) × J, and is negative for electrons. Its mean is a third of its trace. The Hall density is 1/|eR|, from that mean, and counts the carriers only for a single round pocket. ρλ is the resistivity times an equal path, and its mean is that of the mean conductivity. The Hall mobility is the size of the mean R over the mean resistivity, so in an anisotropic metal it mixes directions. It's left out where the anisotropy is extreme, or puts it above the mobility for every choice of axes. The ballistic conductance is per area of the named plane. x lies along a, y in the plane of a and b, and z at right angles to both.", "tests": "Our tests, as shares of a Hall tensor's largest component (or of 0.5e-10 m³/C, if that is more), for assumed scattering: in the main method, finer meshes and sheets moved about 4,000 metals' tensors at 0 K by a median 0.3%, about one in 100 by over 10%, and the worst by 56%. Our own sum over the triangles stands in for the orbits where the usual sheets failed, where ρλ differs over tenfold between directions, or where the tensors at 0 and 295 K lie very far apart. In PBEsol, VASP with BoltzTraP2 repeated 131 cells of up to 8 atoms within a median 2.5% for equal paths and 5% for equal times, though a tenth were over about 20% off, and the worst 73%. The finer settings moved the mean transverse magnetoresistance at 100 T nm by a median 0.3% of itself and up to 20%, where it's over 0.001%. HSE06's k-mesh is twice as coarse as the others', and neither it nor the phonons' meshes were tested.", "lab_check": "Our Hall coefficients missed their lab check, which was fixed beforehand for equal paths. In 15 nonmagnetic compounds at room temperature, two of them silicides and none an aluminide, the main method's differed from the measured ones by a median 59%, with one sign wrong, and 5 of 14 elements' signs were wrong too. For equal times the compounds' differed by 57%, with no sign wrong. With the phonons' own scattering they differed by 39%, with no sign wrong, in the 14 that gave a value. Most of the measurements are of films or were read off figures, and three doubtful ones were left out. Other studies of three of our worst misses, which we looked for only afterwards, differ from those used by up to tenfold and lie nearer to ours, so these figures may overstate our errors up to twofold.", "series": ["The Ca–Cu system: Hall coefficients"], "doubts": ["Some of these results are doubtful; see the notes after them."], "with_the_phonons'_scattering": "Its phonons weren't calculated, so its stability is unchecked too.", "Hall_coefficient_at_295_K_for_assumed_scattering_1e-10_m3_C": {"r²SCAN": {"equal_mean_free_paths": {"xx": -2.32, "xz": -0.323, "yy": -10.0, "zx": -0.34, "zz": 0.803, "mean": -3.85}, "equal_relaxation_times": {"xx": -1.78, "xz": -0.259, "yy": -7.13, "zx": -0.333, "zz": 0.351, "mean": -2.85}}, "PBEsol": {"equal_mean_free_paths": {"xx": -1.89, "xz": -0.467, "yy": -9.45, "zx": -0.519, "zz": 1.43, "mean": -3.3}, "equal_relaxation_times": {"xx": -1.07, "xz": -0.284, "yy": -6.2, "zx": -0.34, "zz": 0.828, "mean": -2.15}}, "LAK": {"equal_mean_free_paths": {"xx": -2.25, "xz": -0.175, "yy": -9.63, "zx": -0.188, "zz": 0.661, "mean": -3.74}, "equal_relaxation_times": {"xx": -1.79, "xz": -0.204, "yy": -6.58, "zx": -0.264, "zz": 0.302, "mean": -2.69}}, "HSE06": {"equal_mean_free_paths": {"xx": -2.83, "xz": -0.168, "yy": -9.13, "zx": -0.21, "zz": 0.752, "mean": -3.74}, "equal_relaxation_times": {"xx": -2.07, "xz": -0.224, "yy": -6.41, "zx": -0.312, "zz": 0.496, "mean": -2.66}}}, "its_mean_for_equal_paths": {"sign": "All 4 methods with a value have it negative, though they share that assumption.", "range_across_methods_1e-10_m3_C": 0.55, "as_percent_of_their_mean_size": 15.0}, "from_that_mean": {"r²SCAN": {"sign": "as of electrons", "Hall_density_1e22_per_cm3": 1.62, "Hall_density_per_atom": 0.382, "Hall_mobility_for_each_nm_of_path_cm2_V_s": 2.06}, "PBEsol": {"sign": "as of electrons", "Hall_density_1e22_per_cm3": 1.89, "Hall_density_per_atom": 0.446, "Hall_mobility_for_each_nm_of_path_cm2_V_s": 1.78}, "LAK": {"sign": "as of electrons", "Hall_density_1e22_per_cm3": 1.67, "Hall_density_per_atom": 0.393, "Hall_mobility_for_each_nm_of_path_cm2_V_s": 2.06}, "HSE06": {"sign": "as of electrons", "Hall_density_1e22_per_cm3": 1.67, "Hall_density_per_atom": 0.394, "Hall_mobility_for_each_nm_of_path_cm2_V_s": 2.07}}, "by_band_in_r²SCAN_for_equal_paths": {"about": "The bands near the Fermi level, upwards in energy, but for those with next to no part. Two that a screw axis sticks together on a face of the zone count as one.", "bands": [{"percent_of_the_conductivity": 0.8, "part_of_the_mean_Hall_coefficient_1e-10_m3_C": 0.36}, {"percent_of_the_conductivity": 29.1, "part_of_the_mean_Hall_coefficient_1e-10_m3_C": 1.05}, {"percent_of_the_conductivity": 35.5, "part_of_the_mean_Hall_coefficient_1e-10_m3_C": -1.15}, {"percent_of_the_conductivity": 29.3, "part_of_the_mean_Hall_coefficient_1e-10_m3_C": -3.24}, {"percent_of_the_conductivity": 5.3, "part_of_the_mean_Hall_coefficient_1e-10_m3_C": -0.878}]}, "magnetoresistance": {"about": "The rise of the resistivity in a field, in % and to no finer than 0.001, for equal paths. It depends only on the field times the path. A mean is over fields and currents along x, y and z. These values have no lab check.", "transverse_mean": {"r²SCAN": {"100 T nm": 5.0, "1000 T nm": 85.0}, "PBEsol": {"100 T nm": 5.0, "1000 T nm": 86.0}, "LAK": {"100 T nm": 5.3, "1000 T nm": 88.0}, "HSE06": {"100 T nm": 5.7, "1000 T nm": 95.0}}, "longitudinal_mean": {"r²SCAN": {"100 T nm": 1.8, "1000 T nm": 20.0}, "PBEsol": {"100 T nm": 1.8, "1000 T nm": 20.0}, "LAK": {"100 T nm": 2.0, "1000 T nm": 21.0}, "HSE06": {"100 T nm": 2.1, "1000 T nm": 23.0}}, "in_r²SCAN_at_100_T_nm": {"field along x": {"current along x": 1.8, "current along y": 2.6, "current along z": 6.2}, "field along y": {"current along x": 2.9, "current along y": 1.1, "current along z": 9.7}, "field along z": {"current along x": 3.2, "current along y": 5.6, "current along z": 2.5}}}, "Fermi_surface": {"r²SCAN": {"rho_lambda_1e-16_ohm_m2": {"xx": 27.2, "xz": 0.136, "yy": 12.1, "zx": 0.136, "zz": 24.5, "mean": 18.7}, "mean_speed_1e5_m_s": 5.47, "ballistic_conductance_1e15_S_m2": {"(001)": 0.307, "(100)": 0.31, "(010)": 0.502, "(110)": 0.458, "(101)": 0.308, "(011)": 0.506, "(111)": 0.456}}, "PBEsol": {"rho_lambda_1e-16_ohm_m2": {"xx": 26.4, "xz": 0.43, "yy": 12.6, "zx": 0.43, "zz": 22.5, "mean": 18.5}, "mean_speed_1e5_m_s": 5.2, "ballistic_conductance_1e15_S_m2": {"(001)": 0.328, "(100)": 0.318, "(010)": 0.488, "(110)": 0.451, "(101)": 0.316, "(011)": 0.496, "(111)": 0.448}}, "LAK": {"rho_lambda_1e-16_ohm_m2": {"xx": 27.2, "xz": 0.355, "yy": 11.6, "zx": 0.355, "zz": 23.9, "mean": 18.2}, "mean_speed_1e5_m_s": 5.64, "ballistic_conductance_1e15_S_m2": {"(001)": 0.314, "(100)": 0.314, "(010)": 0.521, "(110)": 0.473, "(101)": 0.311, "(011)": 0.525, "(111)": 0.47}}, "HSE06": {"rho_lambda_1e-16_ohm_m2": {"xx": 25.5, "xz": -0.125, "yy": 11.6, "zx": -0.125, "zz": 24.5, "mean": 18.0}, "mean_speed_1e5_m_s": 6.61, "ballistic_conductance_1e15_S_m2": {"(001)": 0.313, "(100)": 0.329, "(010)": 0.524, "(110)": 0.479, "(101)": 0.327, "(011)": 0.527, "(111)": 0.475}}}, "at_0_K": {"Hall_coefficient_1e-10_m3_C": {"r²SCAN": {"equal_mean_free_paths": {"xx": -2.93, "xz": -0.193, "yy": -13.5, "zx": -0.228, "zz": 0.632, "mean": -5.27}, "equal_relaxation_times": {"xx": -2.04, "xz": -0.347, "yy": -8.72, "zx": -0.454, "zz": 0.21, "mean": -3.52}}}, "largest_change_of_a_component_with_finer_meshes_and_sheets_in_r²SCAN": {"equal_mean_free_paths": {"1e-10_m3_C": 0.17, "percent_of_the_largest_component": 1.2}, "equal_relaxation_times": {"1e-10_m3_C": 0.034, "percent_of_the_largest_component": 0.4}}}, "copper_calculated_likewise": {"Hall_coefficient_at_295_K_1e-10_m3_C": {"with_the_phonons'_scattering": {"r²SCAN": -0.399, "PBEsol": -0.389, "RPBE": -0.477}, "equal_mean_free_paths": {"r²SCAN": -0.357, "PBEsol": -0.358, "LAK": -0.35, "HSE06": -0.375}, "equal_relaxation_times": {"r²SCAN": -0.452, "PBEsol": -0.453, "LAK": -0.444, "HSE06": -0.472}}, "transverse_magnetoresistance_at_100_T_nm_percent": {"r²SCAN": 0.027, "PBEsol": 0.027, "LAK": 0.027, "HSE06": 0.028}}, "structure_in_r²SCAN": {"conventional_cell": {"lengths_A": [5.7677, 4.2142, 19.4651], "angles_deg": [90.0, 94.49, 90.0]}, "primitive_vectors_A": [[5.7677, 0.0, 0.0], [0.0, 4.2142, 0.0], [-1.5249, 0.0, 19.4053]], "fractional_sites": [["Ca", 0.0512, 0.25, 0.1716], ["Ca", 0.9488, 0.75, 0.8284], ["Ca", 0.4341, 0.25, 0.7718], ["Ca", 0.5659, 0.75, 0.2282], ["Ca", 0.6416, 0.25, 0.5719], ["Ca", 0.3584, 0.75, 0.4281], ["Ca", 0.7398, 0.25, 0.972], ["Ca", 0.2602, 0.75, 0.028], ["Ca", 0.85, 0.25, 0.3715], ["Ca", 0.15, 0.75, 0.6285], ["Cu", 0.1031, 0.25, 0.5116], ["Cu", 0.8969, 0.75, 0.4884], ["Cu", 0.2475, 0.25, 0.9114], ["Cu", 0.7525, 0.75, 0.0886], ["Cu", 0.311, 0.25, 0.3114], ["Cu", 0.689, 0.75, 0.6886], ["Cu", 0.5577, 0.25, 0.1114], ["Cu", 0.4423, 0.75, 0.8886], ["Cu", 0.8954, 0.25, 0.7115], ["Cu", 0.1046, 0.75, 0.2885]]}, "notes_on_the_results": {"doubts": ["In HSE06 the program warned of a possible lower state, with a gap or unpaired spins, though true metals can get that warning too. None was searched for.", "In r²SCAN its ρλ differs 2.3-fold between directions, so a polycrystal's Hall coefficient can lie far from this mean."]}, "run_times": ["r²SCAN relaxation of the crystal, with a search for lower electronic states, in our DFT code (20 atoms): 1,201 s on 32 vCPUs (AMD EPYC 9755).", "r²SCAN Fermi sheets at 295 K, with their orbits in a magnetic field, in our DFT code, in which at least one calculation stopped for want of memory: 325 s on 16 vCPUs (AMD EPYC).", "r²SCAN Fermi sheets at 295 K, with their orbits in a magnetic field, in our DFT code (20 atoms): 576 s on 16 vCPUs (Intel Xeon).", "r²SCAN Fermi sheets at 0 K, with their orbits in a magnetic field, in our DFT code, 2 runs (20 atoms): 213 to 245 s each on 16 vCPUs (AMD EPYC, Intel Xeon).", "PBEsol Fermi sheets at 295 K, with their orbits in a magnetic field, in our DFT code, in which at least one calculation stopped for want of memory: 1,033 s on 16 vCPUs (Intel Xeon).", "PBEsol Fermi sheets at 295 K, with their orbits in a magnetic field, in our DFT code (20 atoms): 369 s on 16 vCPUs (Intel Xeon).", "LAK Fermi sheets at 295 K, with their orbits in a magnetic field, in our DFT code, in which at least one calculation stopped for want of memory: 781 s on 16 vCPUs (AMD EPYC).", "LAK Fermi sheets at 295 K, with their orbits in a magnetic field, in our DFT code (20 atoms): 446 s on 16 vCPUs (AMD EPYC).", "HSE06 Fermi sheets at 295 K, with their orbits in a magnetic field, in our DFT code, in which at least one calculation stopped for want of memory: 699 s on 16 vCPUs (Intel Xeon).", "HSE06 Fermi sheets at 295 K, with their orbits in a magnetic field, in our DFT code (20 atoms): 547 s on 16 vCPUs (AMD EPYC).", "r²SCAN Fermi sheets at 295 K, for the sum over their triangles, in our DFT code (20 atoms): 3,119 s on 16 vCPUs (Intel Xeon).", "PBEsol Fermi sheets at 295 K, for the sum over their triangles, in our DFT code (20 atoms): 170 s on 16 vCPUs (AMD EPYC).", "LAK Fermi sheets at 295 K, for the sum over their triangles, in our DFT code, in which at least one calculation stopped for want of memory: 215 s on 16 vCPUs (AMD EPYC).", "LAK Fermi sheets at 295 K, for the sum over their triangles, in our DFT code (20 atoms): 785 s on 32 vCPUs (Intel Xeon).", "HSE06 Fermi sheets at 295 K, for the sum over their triangles, in our DFT code, in which at least one calculation stopped for want of memory: 555 s on 16 vCPUs (AMD EPYC).", "HSE06 Fermi sheets at 295 K, for the sum over their triangles, in our DFT code (20 atoms): 650 s on 32 vCPUs (Intel Xeon)."]}